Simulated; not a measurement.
{"subject": "Ge with Si on 0.463% of the Ge sites (2.0×10²⁰ cm⁻³)", "series": ["Dopants on 0.463% of the Ge sites of Ge (2.0×10²⁰ cm⁻³)", "Si in Ge"], "host": {"name": "Ge", "space_group": "Fd-3m", "conventional_vectors_ang": {"a": [5.676, 0.0, 0.0], "b": [0.0, 5.676, 0.0], "c": [0.0, 0.0, 5.676]}, "about": "Its lattice was relaxed beforehand in our DFT code, with r²SCAN. Its conduction edge is taken at L, whose valleys hold nearly all of its electrons, though at this lattice most of these methods put the valley at Γ a little lower.", "conduction_edge_at": "L", "valence_edge_at": "Γ"}, "cell": {"about": "One neutral dopant in a periodic cell with the undoped lattice, so the dopants form an ordered array, all of them substitutional, with no pairs, clusters or compensating defects. It doesn't show whether so much can be dissolved, or how much of it would be active in a real sample. In particular, one neutral dopant can't form a negative DX centre by taking another's electron.", "formula": "Ge215Si", "nearest_dopants_apart_ang": 17.0, "vectors_ang": [[17.029, 0.0, 0.0], [0.0, 17.029, 0.0], [0.0, 0.0, 17.029]]}, "structure": {"method": "r²SCAN in VASP 6.6.1 (our patched build), on a k-mesh of 3×3×3, through Γ, with our own optimiser. PBEsol first relaxed 6 starts with no symmetry in a cell of 64 atoms: the dopant on its site, with its neighbours moved out or in, with a bond broken in either of two ways, and shaken. r²SCAN then relaxed the lowest few there, each with the symmetry that it nearly had, and the best once more with no symmetry and a bond stretched. The lowest, and up to three others that might be lower at this concentration, were then relaxed in this cell. A form with less symmetry is taken only if it's lower by about 0.03 eV. In r²SCAN, a dopant whose valence differs from the replaced atom's began with a moment, and unless one is given lost it, or was lower without it. A hybrid's own relaxation, which wasn't run, might trap a carrier that this leaves free.", "site": "Ge site, beside 4 Ge", "point_group": "-43m", "keeps_the_site's_symmetry": true, "dopant's_move_ang": 0.0, "bonds_ang": ["Ge 2.416", "Ge 2.416", "Ge 2.416", "Ge 2.416"], "the_replaced_atom's_bonds_ang": ["Ge 2.458", "Ge 2.458", "Ge 2.458", "Ge 2.458"], "atoms_near_the_dopant_ang": ["Si 0.000 0.000 0.000", "Ge -1.395 -1.395 -1.395", "Ge -1.395 1.395 1.395", "Ge 1.395 -1.395 1.395", "Ge 1.395 1.395 -1.395", "Ge 0.000 2.830 2.830", "Ge 0.000 2.830 -2.830", "Ge 0.000 -2.830 2.830", "Ge 0.000 -2.830 -2.830", "Ge 2.830 0.000 2.830", "Ge 2.830 0.000 -2.830", "Ge 2.830 2.830 0.000", "Ge 2.830 -2.830 0.000", "Ge -2.830 0.000 2.830", "Ge -2.830 0.000 -2.830", "Ge -2.830 2.830 0.000", "Ge -2.830 -2.830 0.000"]}, "lattice_strain": {"method": "r²SCAN in VASP 6.6.1 (our patched build): the doped cell's stress, less the undoped cell's and corrected for the plane waves' cutoff and the forces left on its atoms, over the host's stiffness. This is the strain that would free the cell, to first order, averaged over the dopant's orientations. It includes the free carriers' own effect. The bands below are at the undoped lattice, and the gap's further change is the undoped host's under this strain, in r²SCAN.", "known_error": "Against measured lattices, for 17 dopants in Si, Ge, diamond, GaAs, GaSb and two oxides, the median error in the strain over the dopants' density was 0.25 Å³, or 9%, with every sign right, which passed our check. In those oxides, Nb's in SrTiO₃ was 1% too large, and Sn's in In₂O₃ 37% too small. It has no layered host.", "mean_linear_strain_percent": -0.022, "linear_strain_over_the_dopants'_density_ang3": -1.07, "gap's_further_change_eV": 0.002}, "bands": {"method": "Each method is a self-consistent run in VASP 6.6.1 (our patched build) on the structure above, with a Gaussian smearing of 0.08 eV and no spin–orbit coupling. Our own script unfolds its orbitals by projecting them on the host's Bloch states. A doped cell's band edge is where most of the weight of the host's edge state has gone, so the dopant's own states may lie in the gap beyond it. Where the dopant splits degenerate states, an edge or valley is the mean of those that fold onto one k-point of the cell. Changes are from the same cell with no dopant, and an edge's own shift is against the mean potential at the cores of the host's atoms beyond the dopant's neighbours. A share on an atom is that of the weight within all the atoms' spheres. Carriers count as free where over half of their orbital (or 35%, if that gives a whole number of them) lies on the host's few states nearest the edge, or nearly all on its nearest dozen, and the edge itself holds some. Two filled orbitals that share one such state evenly count as one. The plane waves reach 330 eV, with the PAW files Ge_GW and Si_GW. The array folds host states near the conduction edge onto each other, and the dopant's self-consistent potential mixes them. The scattering potential is the root-mean-square matrix element between those that first become nearly level, about 0.03 eV from the edge and 1.11 Å⁻¹ apart, times the cell's volume. Where a second band is nearly level at the same wavevector, the mean includes the element with it too, which may be zero by symmetry. In the Born approximation the rate of scattering between them goes as its square. It isn't a mobility, and says nothing of scattering between other states. It's left out where the dopant mixes them strongly with further levels.", "known_error": "It missed our check on the differences between one host's dopants. In our tests on F in ZnO and Al in Si, a cutoff of 620 eV with finer grids moved the meta-GGAs' change of gap, Fermi level and mass by at most 1%. For Al in 54 atoms of Si, a finer k-mesh moved HSE06's by 3%, 1% and under 1%. The array's shape matters. For 147 dopants in two shapes of cell, scaled to one concentration, r²SCAN's change of gap differed by a median of 0.012 eV (28% of it), and for one in ten by over 0.04 eV, or more than its own size.", "r²SCAN, a meta-GGA": {"k_mesh": "3×3×3, through Γ", "spin": "It was run without spin.", "outcome": "It gives no free carriers.", "undoped_gap_eV": 0.448, "gap_change_eV": 0.004, "conduction_edge": {"shift_eV": 0.001, "weight_kept_percent": 100, "on_the_dopant_percent": 0.4}, "valence_edge": {"shift_eV": -0.003, "weight_kept_percent": 100, "on_the_dopant_percent": 0.3}, "gap_between_the_cell's_filled_and_empty_bands_at_the_k_points_run_eV": 0.396, "next_valleys": [{"band": "conduction", "at": "Γ", "from_the_edge_when_undoped_eV": -0.062, "change_eV": 0.006}, {"band": "conduction", "at": "0.81 of the way from Γ to X", "from_the_edge_when_undoped_eV": 0.346, "change_eV": -0.004}], "conduction_band_at_the_level_that_one_electron_for_each_dopant_would_reach": {"slope_over_the_undoped_band's": 1.0, "at_each_pair_of_k_points": [1.0, 1.0], "with_only_the_seven_nearest_put_down_to_the_array": 1.0, "with_the_array's_own_slowing": 1.0, "weight_kept_percent": 100, "on_the_dopant_percent": 0.4, "on_the_replaced_atom_when_undoped_percent": 0.5}, "scattering_potential_for_electrons_eV_ang3": 19.0, "notes": ["The cell's own gap is narrower than that between these edges, since other states lie between them.", "In this method the undoped conduction band has another state 0.06 eV further into the gap than the edge that is followed, and so a narrower gap than is given."]}, "TASK, a meta-GGA made for band gaps": {"k_mesh": "3×3×3, through Γ", "spin": "It was run without spin.", "outcome": "It gives no free carriers.", "undoped_gap_eV": 0.785, "gap_change_eV": 0.004, "conduction_edge": {"shift_eV": 0.001, "weight_kept_percent": 100, "on_the_dopant_percent": 0.3}, "valence_edge": {"shift_eV": -0.003, "weight_kept_percent": 100, "on_the_dopant_percent": 0.3}, "gap_between_the_cell's_filled_and_empty_bands_at_the_k_points_run_eV": 0.72, "next_valleys": [{"band": "conduction", "at": "Γ", "from_the_edge_when_undoped_eV": -0.077, "change_eV": 0.007}, {"band": "conduction", "at": "0.81 of the way from Γ to X", "from_the_edge_when_undoped_eV": 0.439, "change_eV": -0.006}], "conduction_band_at_the_level_that_one_electron_for_each_dopant_would_reach": {"slope_over_the_undoped_band's": 1.0, "at_each_pair_of_k_points": [1.0, 1.0], "with_only_the_seven_nearest_put_down_to_the_array": 1.0, "with_the_array's_own_slowing": 1.0, "weight_kept_percent": 100, "on_the_dopant_percent": 0.4, "on_the_replaced_atom_when_undoped_percent": 0.5}, "scattering_potential_for_electrons_eV_ang3": 26.0, "notes": ["The cell's own gap is narrower than that between these edges, since other states lie between them.", "In this method the undoped conduction band has another state 0.08 eV further into the gap than the edge that is followed, and so a narrower gap than is given."]}, "LAK, a meta-GGA made for gaps and bonding": {"k_mesh": "3×3×3, through Γ", "spin": "It was run without spin.", "outcome": "It gives no free carriers.", "undoped_gap_eV": 0.754, "gap_change_eV": 0.004, "conduction_edge": {"shift_eV": 0.001, "weight_kept_percent": 100, "on_the_dopant_percent": 0.4}, "valence_edge": {"shift_eV": -0.003, "weight_kept_percent": 100, "on_the_dopant_percent": 0.3}, "gap_between_the_cell's_filled_and_empty_bands_at_the_k_points_run_eV": 0.755, "next_valleys": [{"band": "conduction", "at": "Γ", "from_the_edge_when_undoped_eV": 0.032, "change_eV": 0.005}, {"band": "conduction", "at": "0.81 of the way from Γ to X", "from_the_edge_when_undoped_eV": 0.301, "change_eV": -0.004}], "conduction_band_at_the_level_that_one_electron_for_each_dopant_would_reach": {"slope_over_the_undoped_band's": 1.0, "at_each_pair_of_k_points": [1.0, 1.0], "with_only_the_seven_nearest_put_down_to_the_array": 1.0, "with_the_array's_own_slowing": 1.0, "weight_kept_percent": 100, "on_the_dopant_percent": 0.4, "on_the_replaced_atom_when_undoped_percent": 0.5}, "scattering_potential_for_electrons_eV_ang3": 18.0}, "no_result": {"HSE06": "It wasn't run in this cell."}, "agreement": "The methods agree on the number of free carriers. At the undoped lattice the gap changes by no more than 0.01 eV in r²SCAN, TASK and LAK."}, "run_times": ["PBEsol relaxation of a doped cell in VASP, 6 runs (64 atoms): 216 to 466 s each on 8 vCPUs (AMD EPYC).", "r²SCAN relaxation of a doped cell in VASP (64 atoms): 230 s on 16 vCPUs (AMD EPYC).", "r²SCAN relaxation of a doped cell in VASP, 2 runs (64 to 216 atoms): 662 to 1,553 s each on 32 vCPUs (AMD EPYC).", "r²SCAN bands of the doped cell in VASP (216 atoms): 2,084 s on 32 vCPUs (Intel Xeon).", "r²SCAN bands of the undoped cell in VASP (216 atoms): 1,289 s on 32 vCPUs (AMD EPYC).", "TASK bands of the doped cell in VASP (216 atoms): 1,624 s on 32 vCPUs (AMD EPYC).", "TASK bands of the undoped cell in VASP (216 atoms): 1,925 s on 32 vCPUs (AMD EPYC).", "LAK bands of the doped cell in VASP (216 atoms): 2,332 s on 32 vCPUs (AMD EPYC).", "LAK bands of the undoped cell in VASP (216 atoms): 1,874 s on 32 vCPUs (Intel Xeon).", "r²SCAN stress of the doped cell in VASP (216 atoms): 2,639 s on 32 vCPUs (AMD EPYC).", "r²SCAN stress of the undoped cell in VASP (216 atoms): 2,072 s on 32 vCPUs (AMD EPYC)."]}